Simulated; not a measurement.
{"formula": "CaLaCu", "space_group": "I4mm", "property": "orbital make-up of the electronic states", "method": {"name": "r²SCAN+rVV10, with Löwdin's projections of the states", "program": "our DFT code", "known_error": "In our tests on 61 crystals, our DFT code and VASP agreed within 0.05 eV on a centre and 1 point on a share nine times in ten, but another choice of orbitals often changes a share by 10 to 60% of itself, and typically moves a centre by 0.1 eV, or by 0.3 for an early metal's d and 0.7 for a metal's p."}, "notes": ["Our DFT code projects the states on free atoms' orbitals, made orthogonal by Löwdin's method, and our own script averages over energy, so counts and shares are approximate.", "A shell's centre is the mean energy of the middle 80% of its filled states, over all its element's atoms, and its marks are the means around their 10% and 90% points. Its count includes its share of the bonds, so a formally empty shell has one too.", "Energies are from the Fermi level, and states are counted down to −12 eV, or −17 for La 5d. A shell may have gaps between its marks, so its centre is a mean and needn't be a level. Weight in a distant band can pull a mark far out, and the centre too.", "Densities of states are of both spins, and are converged to about 5%, except beside narrow peaks and in dips. Those at the Fermi level are averaged over about 0.1 eV, so beside a steep edge they take in its tail.", "The rest of the states lies in shells that aren't named, such as most elements' outer s, or in no orbital, as between the atoms. Most metals' empty p shells aren't projected on, so their neighbours' counts and shares take in part of that weight.", "The empty d shell of Ca is projected on for the shares, and not for the counts.", "The d shells of Ca and La are wide enough to take in part of the neighbours' states, so their weight in the filled states and at the Fermi level can be too high.", "The f shell of La is empty in the free atom, so its count is mixed in from other states, and its weight in the filled states and at the Fermi level depends much on the projection."], "caution": "The crystal's structure or ground state is in some doubt; see the notes after the results.", "values": {"filled_shells": {"La 5d": {"electrons_per_atom": 2.6, "centre_eV": -1.37, "lower_mark_eV": -3.4, "upper_mark_eV": -0.2}, "La 4f": {"electrons_per_atom": 0.1, "centre_eV": -1.29, "lower_mark_eV": -3.2, "upper_mark_eV": -0.1}, "Cu 3d": {"electrons_per_atom": 9.7, "centre_eV": -3.05, "lower_mark_eV": -3.3, "upper_mark_eV": -2.7}}, "states_at_the_fermi_level_per_eV_per_atom": 0.98, "mean_states_per_eV_per_atom_in_ranges_from_the_fermi_level": {"−1.5 to 0 eV": 0.77, "−0.3 to 0 eV": 1.04, "0 to 0.3 eV": 0.98, "0 to 1.5 eV": 1.1}, "shares_at_the_fermi_level_percent": {"La 5d": 53, "Ca 3d": 17, "Cu 3d": 5, "La 4f": 4, "the rest": 21}, "states_at_the_fermi_level_per_eV_per_atom_of_its_element": {"Ca 3d": 0.51, "La 5d": 1.55, "La 4f": 0.12, "Cu 3d": 0.14}}, "structure": {"cell": {"a": 3.584, "c": 13.421}, "sites": [["Ca", "2a", 0, 0, 0], ["La", "2a", 0, 0, 0.2589], ["Cu", "2a", 0, 0, 0.6334]], "relaxed_in": "r²SCAN+rVV10", "starting_structure": "a calculated one from the Alexandria database"}, "ground_state": {"method": "r²SCAN+rVV10", "program": "our DFT code", "energy_above_hull_meV_per_atom": 86, "magnetic_order": "ferromagnetic"}, "notes_on_the_results": {"notes": ["Within 1.5 eV of the Fermi level the density of states, per eV and atom and averaged over about 0.1 eV, is highest (1.53) at the upper end of that range. Within 1.5 eV of the Fermi level it is lowest (0.39) at −0.80 eV.", "The remaining notes are on the crystal's structure and ground state.", "Another structure of this formula, one from Alexandria in space group Cmcm, lies 57 meV per atom below the crystal.", "DFT often gives a metal weak moments that the real one lacks, so this one's may not be real."]}, "run_times": {"this_property": ["Our DFT code, r²SCAN+rVV10 single point with density of states, 2 runs (3 atoms, 10×10×10 k-mesh, 19×19×19 k-mesh for the density of states, spin-polarised): 21 s each on 16 vCPUs (AMD EPYC).", "Of these, the runs added for the analysis of the shells (methods run: r²SCAN+rVV10) used 5.6 vCPU-minutes.", "Of these, the runs added for the analysis of the Fermi level (methods run: r²SCAN+rVV10) used 5.6 vCPU-minutes.", "A calculation may also rest on runs that weren't added for it."]}}